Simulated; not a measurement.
{"formula": "Hf3GeO8", "space_group": "I-42m", "property": "point defect", "of": {"defect": "F on O's site", "site": ["O", "8i", 0.1966, 0.1966, 0.1599]}, "method": {"name": "r²SCAN supercell at one k-point, searched from several starting structures in PBEsol, corrected for its size, and set against HSE06's band edges", "program": "VASP 6.6.1, with our DFT code for the band edges and the permittivity, and pydefect 0.10.1 for the correction", "known_error": "Twenty donors' levels were 0.15 eV from measured ones on average, but the seven deeper than 0.1 eV were 0.4 off and the worst 1.4; formation energies were 0.5 eV off for Schottky and Frenkel pairs, nearly all in halides, and a like calculation of neutral oxygen vacancies was 0.8 eV off."}, "notes": ["The remaining notes are on the crystal's structure and ground state.", "The gap in r²SCAN is typically 20 to 30% too narrow, by our tests."], "caution": "Some of these results are doubtful; see the notes after them.", "values": {"host_band_gap_eV": 6.38, "stable_charges": [1], "further_charges_may_be_stable": true, "transition_levels": [], "formation_energy_with_fermi_level_at_valence_band_top_eV": {"+1": -2.89}, "formation_energy_with_fermi_level_in_mid_gap_eV": 0.3, "growth_for_these_energies": {"favours_the_defect": "most", "chemical_potentials_from_elements_at_0_K_eV": {"F": -3.63, "O": -2.78}, "in_equilibrium_with": ["the phases into which the crystal would decompose, in its place", "elemental Ge", "solid HfO₂ from the Materials Project", "solid HfF₄ from the Materials Project"]}}, "structure": {"cell": {"a": 4.984, "c": 10.442}, "sites": [["Hf", "2a", 0, 0, 0], ["Hf", "4d", 0, 0.5, 0.25], ["Ge", "2b", 0, 0, 0.5], ["O", "8i", 0.1966, 0.1966, 0.1599], ["O", "8i", 0.2148, 0.2148, 0.4113]], "relaxed_in": "r²SCAN", "starting_structure": "a calculated one from the Materials Project"}, "ground_state": {"method": "r²SCAN", "program": "our DFT code", "energy_above_hull_meV_per_atom": 12, "magnetic_order": "none"}, "notes_on_the_results": {"notes": ["Charges from +1 to −1 were calculated, in a supercell of 60 atoms whose images lie 9.5 Å apart. There, at one mean-value k-point, away from Γ, VASP relaxed ten defect structures with PBEsol, and then, with r²SCAN, the best at each charge that the defect held. A relaxation stops, often at its first step in the second functional, once it is predicted to gain under 4 meV more in the first or 8 meV in the second, and that gain is counted. One that runs out of steps may have up to 50 meV left. The size correction (after Kumagai and Oba) uses a static permittivity of 15 to 26 by axis. Of two sites it is on the one that is lowest at a charge of +1, by 0.27 eV in PBEsol. Its other charges were started only there, and on another site its levels may differ.", "Aligned by the mean electrostatic potential, HSE06's valence-band top lies 0.73 eV below r²SCAN's, and its conduction-band bottom 0.47 eV above r²SCAN's, whose gap is 5.18 eV with the supercell's settings. These values leave out spin–orbit coupling, which narrows the ground state's gap by 0.04 eV. Unless it is said below, a deep level stays put while those edges move, so its depth changes by that edge's shift.", "At a charge of +1, it has 3 Hf at 2.14 to 2.34 Å and 3 O at 2.49 to 2.53 Å, where O had 3 Hf at 2.03 to 2.17 Å and 3 O at 2.55 to 2.63 Å. At a charge of −1, it has 3 Hf at 2.07 to 2.51 Å and 3 O at 2.34 to 2.53 Å, where O had 3 Hf at 2.03 to 2.17 Å and 2 O at 2.55 to 2.63 Å, and lies 0.3 Å off the site.", "These energies put the crystal 12 meV per atom above its competing phases of other formulas, which is within the functional's error, so it is taken as level with them, which narrows the chemical potentials' range or fixes them.", "The following capture's numbers are only for information, and aren't settled, since the energy of one of its two charges isn't. At a charge of 0 the defect can capture a hole from the valence-band top, which frees 5.16 eV. The atoms then move, by 2.4 amu^½ Å in mass-weighted distance, and give 1.66 eV to phonons, so the emission peaks at 3.50 eV. Of that relaxation, 0.35 eV is the correction for the cell's size, mostly for the ions' polarisation beyond it. The motion and its forces are only those within the cell. By the forces that set off that motion, the phonons' mean energy is 69 meV, and so the Huang–Rhys factor is 24. That makes the band 0.80 eV wide at half its height in the cold, and 0.85 eV at 300 K. The two states' parabolas cross 1.8 eV up, which is the classical barrier to capture without light. Any error in HSE06's gap passes into these energies. This capture is at the level (+1/0), 5.16 eV above the valence-band top and 1.22 eV below the conduction-band bottom. That isn't among the levels above, since the state at a charge of 0 misses being stable by 0.24 eV where it comes nearest. In that state the electron traps itself. 35% of its orbital is on one Ge, with 45% in all on four O nearby. The Ge's 4 bonds to O, of 1.80 Å, lengthen by between 0.10 and 0.18 Å.", "At a charge of −1, but for the move of the conduction-band bottom to HSE06's, electrons are bound hardly more deeply than in the perfect crystal, if at all, and may lie on the host. So that charge isn't counted. Whether a charge more negative than +1 is stable isn't known, since that turns on an energy that this method can't give.", "These numbers aren't settled, and are only for information. With the Fermi level at the valence-band top, the formation energy came out at 2.27 eV at a charge of 0 and 6.95 eV at −1. Counted from the valence-band top, the runs put the level (+1/−1) at 4.92 eV.", "F₂ and O₂ are taken as no richer than at 1000 K and 1 bar, and all else is at 0 K. With the Fermi level less than 2.89 eV above the valence-band top its energy is below zero, so it would form until it had pushed the Fermi level back.", "Only the nearest neighbours are listed, so longer bonds may be left out. HSE06 often makes so wide a gap too narrow, by a few tenths of an eV or, in the widest, by over 2 eV, so levels may lie further from one edge or both than is given, and one just inside the true gap may be missed. The edges' error also passes into the formation energies of charged states, and of those with a shallow or localised carrier."]}, "run_times": {"this_property": ["Our DFT code, HSE06 single point with band energies (12 atoms, 75 k-points, bands at 6 k-points): 70 s on 16 vCPUs (AMD EPYC).", "Our DFT code, r²SCAN single point with band energies (12 atoms, 147 k-points, bands at 4 k-points): 12 s on 4 vCPUs (Intel Xeon Platinum 8259CL).", "Our DFT code, r²SCAN DFPT Γ-point phonons, permittivity and Born charges with their ground state (12 atoms, 75 k-points, further k-points of its own for the field's response): 65 s on 4 vCPUs (Intel Xeon 6975P-C).", "pydefect, finite-size charge corrections, 13 runs: 2 to 4 s each on 4 vCPUs (AMD EPYC), summing to 42 s.", "Its runs, timed or not, include those on the perfect crystal, and any on an element, but not those behind its hull of competing phases."]}}